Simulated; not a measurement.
{"formula": "Mg2AgZn16", "space_group": "R3m", "property": "electric field gradients and quadrupole couplings", "method": {"name": "r²SCAN", "program": "dft", "known_error": "In our tests on 74 crystals, 83 quadrupole couplings of various elements lay typically 10% from the measured ones, and within 25% four times in five, though small ones can be far off."}, "notes": ["The gradients are for atoms at rest. Vzz is the tensor's principal value of largest size. A coupling is the size of eQVzz/h, for the isotope's tabulated quadrupole moment Q (Stone, IAEA, INDC(NDS)-0833, 2021). A site's number counts its element's sites in the structure's order."], "caution": "Some of these results are doubtful; see the notes after them.", "structure": {"cell": {"a": 8.891, "c": 12.784}, "sites": [["Mg", "3a", 0, 0, 0], ["Mg", "3a", 0, 0, 0.3031], ["Ag", "3a", 0, 0, 0.5458], ["Zn", "3a", 0, 0, 0.7631], ["Zn", "9b", 0.1619, 0.8381, 0.1355], ["Zn", "9b", 0.1688, 0.8312, 0.4826], ["Zn", "9b", 0.1713, 0.8287, 0.8285], ["Zn", "18c", 0.0294, 0.362, 0.3154]], "relaxed_in": "r²SCAN", "starting_structure": "a calculated one from the Alexandria database"}, "values": {"sites": {"Mg1": {"Vzz_1e21_V_per_m2": 0.23, "asymmetry": 0.0, "isotope": "25Mg", "quadrupole_coupling_size_MHz": 1.11, "highest_NQR_line_MHz": 0.332}, "Mg2": {"Vzz_1e21_V_per_m2": 0.11, "asymmetry": 0.0, "isotope": "25Mg", "quadrupole_coupling_size_MHz": 0.534, "highest_NQR_line_MHz": 0.16}, "Ag": {"Vzz_1e21_V_per_m2": 4.08, "asymmetry": 0.0}, "Zn1": {"Vzz_1e21_V_per_m2": 2.2, "asymmetry": 0.0, "Vzz_axis": "along c (towards a neighbouring Ag)", "isotope": "67Zn", "quadrupole_coupling_size_MHz": 6.48, "highest_NQR_line_MHz": 1.95}, "Zn2": {"Vzz_1e21_V_per_m2": -1.82, "asymmetry": 0.92, "Vzz_axis": "at right angles to c", "isotope": "67Zn", "quadrupole_coupling_size_MHz": 5.37, "highest_NQR_line_MHz": 1.44}, "Zn3": {"Vzz_1e21_V_per_m2": -1.78, "asymmetry": 0.61, "Vzz_axis": "at 36° to its shortest bond (to Zn)", "isotope": "67Zn", "quadrupole_coupling_size_MHz": 5.25, "highest_NQR_line_MHz": 1.48}, "Zn4": {"Vzz_1e21_V_per_m2": -2.1, "asymmetry": 0.39, "Vzz_axis": "at right angles to c", "isotope": "67Zn", "quadrupole_coupling_size_MHz": 6.18, "highest_NQR_line_MHz": 1.8}, "Zn5": {"Vzz_1e21_V_per_m2": 2.67, "asymmetry": 0.95, "Vzz_axis": "at right angles to c", "isotope": "67Zn", "quadrupole_coupling_size_MHz": 7.86, "highest_NQR_line_MHz": 2.1}}}, "ground_state": {"method": "r²SCAN", "program": "dft", "energy_above_hull_meV_per_atom": 40, "magnetic_order": "none"}, "notes_on_the_results": {"notes": ["At Zn2, a coarser mesh of k-points changes the gradient by 8%.", "At Zn3, a coarser mesh of k-points changes the gradient by 6%.", "At Mg1, Mg2 and Ag, a coarser mesh of k-points may change the gradient by up to a quarter, or by 0.04 × 10²¹ V/m² where it is small.", "Where the asymmetry is near 1, Vzz's sign and axis say little."]}, "run_times": {"this_property": ["r²SCAN single point with electric field gradients, 2 runs (19 atoms): 25 s (400 k-points) and 33 s (686 k-points) on 16 vCPUs (AMD EPYC)."]}}